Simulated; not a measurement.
{"formula": "Li2Al2SeS3", "space_group": "C2", "property": "spin–orbit splittings at the band edges", "method": {"name": "r²SCAN with spin–orbit coupling", "program": "dft", "known_error": "In our tests on 11 semiconductors with no atom heavier than tellurium, r²SCAN's split-off energies were typically 5% under the measured ones (in Carrier and Wei, arXiv:cond-mat/0403409), while its gaps are usually too narrow, and its spin splittings have had only one test against measurement (Sakano et al., arXiv:1205.3005)."}, "notes": ["The bands, and so the gap, were made self-consistent with spin–orbit coupling, with no atom moved.", "The remaining notes are on the crystal's structure and ground state.", "The gap in r²SCAN is typically 20 to 30% too narrow, by our tests."], "values": {"r²SCAN_gap_without_the_coupling_eV": 3.84, "r²SCAN_gap_with_the_coupling_eV": 3.81, "valence_top_at": "Γ", "conduction_bottom_at": "Γ", "valence_split_off_energy_eV": 0.18, "valence_spin_splitting_meV": 0, "valence_spin_splitting_coefficient_α_eV_Å": 0.1, "conduction_spin_splitting_meV": 0, "conduction_spin_splitting_coefficient_α_eV_Å": "under 0.05"}, "structure": {"cell": {"a": 11.726, "b": 5.616, "c": 5.679, "beta": 118.18}, "sites": [["Li", "4c", 0.1315, 0, 0.871], ["Al", "4c", 0.1272, 0.517, 0.3829], ["Se", "2a", 0, 0.2794, 0], ["S", "2b", 0, 0.7362, 0.5], ["S", "4c", 0.25, 0.2644, 0.7189]], "relaxed_in": "r²SCAN", "starting_structure": "a calculated one from the Open Quantum Materials Database"}, "ground_state": {"method": "r²SCAN", "program": "dft", "energy_above_hull_meV_per_atom": 5, "magnetic_order": "none"}, "notes_on_the_results": {"notes": ["Without the coupling, the valence edge at Γ has three levels within 211 meV. With it, the second pair of levels there lies 163 meV lower than the first, and the third 312 meV lower. That fits one threefold level which the crystal field has split, with a split-off energy of 182 meV, though the levels' orbitals weren't examined.", "Without the coupling, the conduction edge isn't a threefold level that lies clear of the other bands, so it gets no split-off energy.", "Spins at the valence edge: the band's two branches lie within 1 meV of each other. Near Γ they part by 2αk, with a linear coefficient α of 0.10 eV Å roughly along [1 0 3], 0.07 along [0 1 0], and next to nothing at right angles to both. The spins turn the opposite way to k as k goes round the point, in Dresselhaus's pattern. Their component along any one axis makes up at most 69% of their squared length, with each direction of k weighted by its splitting squared. Rashba's pattern makes up 6% of the spins' squared length, with the same weights.", "Spins at the conduction edge: the band's two branches lie within 1 meV of each other. Near Γ they have no splitting that is linear in k, or one with a coefficient under 0.05 eV Å. The fit gives about 0.005, which is too small to be resolved here."]}, "run_times": {"this_property": ["r²SCAN+SOC single point with band energies (8 atoms, 60 k-points, with a search for the band edges over many further k-points): 20 s on 16 vCPUs (Intel Xeon)."]}}